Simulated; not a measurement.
{"series": "Responses to fields and strains: Hf0.5Zr0.5O2 with 3 X on cation sites and 3 P on cation sites, in a cell of 32 formula units, stress-free", "what_changes": "the element X", "about": "These values are gathered from the members' own records, and the series may have further members that aren't given here. A pair of members is compared in the methods that have both. The methods disagree on it if two put it in opposite orders, each by more than any stated margin, and it's otherwise too close to tell if one is within that margin. Signs are counted likewise. A percentage is null where the mean size is within the margin. Agreement between methods doesn't show that they're right.", "quantities": [{"quantity": "the tetragonal phase's mean static permittivity", "methods_and_checks": ["DFT, for one domain at 0 K, from structures that the learned potential PET-MAD proposed. Each functional has its own relaxations. Against measurements, the static permittivity of stress-free cells in r²SCAN+rVV10 had errors of −31 to +145% (8 values) in HfO2 and its alloys and −11 to +27% (6 values) in ZrO2 and its alloys."], "members": [{"member": "Al", "note": "In every method the tetragonal cell has distorted with the cell's own period, and only 50 to 54% of the Hf and Zr that could have eight bonds keep them. That can halve its permittivity.", "r²SCAN+rVV10": 24.7, "r²SCAN": 25.2, "PBEsol": 26.2, "LDA": 24.7, "HSE06": 24.5}, {"member": "Ga", "note": "In every method the tetragonal cell has distorted with the cell's own period, and only 50 to 54% of the Hf and Zr that could have eight bonds keep them. That can halve its permittivity.", "r²SCAN+rVV10": 25.1, "r²SCAN": 28.6, "PBEsol": 27.3, "LDA": 24.8, "HSE06": 28.9}, {"member": "Sc", "note": "In every method the tetragonal cell has distorted with the cell's own period, and only 62 to 69% of the Hf and Zr that could have eight bonds keep them. That can halve its permittivity. In r²SCAN+rVV10 the tetragonal cell would deform if it were wholly free, so its permittivity is only that of a held cell. The other methods weren't tested for that.", "PBEsol": 34.5, "LDA": 32.7, "HSE06": 31.7}, {"member": "Y", "note": "In r²SCAN+rVV10, r²SCAN, PBEsol and HSE06 the tetragonal cell has distorted with the cell's own period, and only 65 to 73% of the Hf and Zr that could have eight bonds keep them. That can halve its permittivity.", "r²SCAN+rVV10": 31.7, "r²SCAN": 34.2, "PBEsol": 34.9, "LDA": 31.6, "HSE06": 36.1}, {"member": "La", "note": "In every method the tetragonal cell has distorted with the cell's own period, and only 35 to 58% of the Hf and Zr that could have eight bonds keep them. That can halve its permittivity.", "r²SCAN+rVV10": 32.5, "r²SCAN": 32.6, "PBEsol": 36.4, "LDA": 32.2}]}, {"quantity": "the monoclinic phase's mean static permittivity", "methods_and_checks": ["DFT, for one domain at 0 K, from structures that the learned potential PET-MAD proposed. Each functional has its own relaxations. Against measurements, the static permittivity of stress-free cells in r²SCAN+rVV10 had errors of −31 to +145% (8 values) in HfO2 and its alloys and −11 to +27% (6 values) in ZrO2 and its alloys."], "members": [{"member": "Al", "r²SCAN+rVV10": 18.8, "r²SCAN": 19.5, "PBEsol": 19.3, "LDA": 18.0, "HSE06": 18.3}, {"member": "Ga", "r²SCAN+rVV10": 17.9, "r²SCAN": 18.5, "PBEsol": 18.7, "LDA": 17.6, "HSE06": 18.1}, {"member": "Sc", "r²SCAN+rVV10": 17.9, "r²SCAN": 18.6, "PBEsol": 18.8, "LDA": 17.5, "HSE06": 18.2}, {"member": "Y", "note": "Its own record lists a doubt. Of two searches for the stress-free monoclinic phase, before any neutral vacancy was added, the less distorted cell was kept, which lay 18% of the way to another phase or variant. The other, at 31%, was 34 meV per formula unit lower in r²SCAN+rVV10.", "r²SCAN+rVV10": 18.6, "PBEsol": 19.2, "LDA": 19.1}, {"member": "La", "r²SCAN+rVV10": 21.7, "r²SCAN": 22.6, "PBEsol": 22.7, "LDA": 20.7, "HSE06": 22.5}], "agreement": {"margin": 0.2, "all methods": {"on_each_member's_sign": {"agree": 5, "disagree": 0}, "on_each_pair's_order": {"agree": 6, "disagree": 0, "too_close_to_tell": 4}}, "PBEsol against r²SCAN+rVV10": {"on_each_member's_sign": {"agree": 5, "disagree": 0}, "on_each_pair's_order": {"agree": 8, "disagree": 0, "too_close_to_tell": 2}, "mean_difference": 0.76, "mean_absolute_difference_as_percent_of_the_mean_size": 4.0, "mean_absolute_difference_in_changes_between_members_as_percent_of_their_mean_size": 15.3}, "LDA against r²SCAN+rVV10": {"on_each_member's_sign": {"agree": 5, "disagree": 0}, "on_each_pair's_order": {"agree": 8, "disagree": 0, "too_close_to_tell": 2}, "mean_difference": -0.4, "mean_absolute_difference_as_percent_of_the_mean_size": 3.2, "mean_absolute_difference_in_changes_between_members_as_percent_of_their_mean_size": 41.2}, "r²SCAN against r²SCAN+rVV10": {"on_each_member's_sign": {"agree": 4, "disagree": 0}, "on_each_pair's_order": {"agree": 5, "disagree": 0, "too_close_to_tell": 1}, "mean_difference": 0.725, "mean_absolute_difference_as_percent_of_the_mean_size": 3.8, "mean_absolute_difference_in_changes_between_members_as_percent_of_their_mean_size": 7.3}, "HSE06 against r²SCAN+rVV10": {"on_each_member's_sign": {"agree": 4, "disagree": 0}, "on_each_pair's_order": {"agree": 3, "disagree": 0, "too_close_to_tell": 3}, "mean_difference": 0.2, "mean_absolute_difference_as_percent_of_the_mean_size": 2.4, "mean_absolute_difference_in_changes_between_members_as_percent_of_their_mean_size": 32.5}}}]}